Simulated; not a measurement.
{"material": "GdB₆ on ZnO(0001)", "family": "contacts to zinc oxide and gallium oxide", "design": {"semiconductor": "ZnO", "face": "(0001)", "contact": "GdB6"}, "name": "GdB₆ on ZnO(0001)", "semiconductor": "ZnO", "semiconductor_face": "(0001)", "contact": "GdB6", "contact_structure": "relaxed from COD 1009053", "contact_space_group": "Pm-3m", "spin": "none, so any magnetic order is left out", "terminating_element": null, "segregated_element": null, "method": "Periodic cells of alternating semiconductor and contact, each with two interfaces and its own orientation of the contact, which takes the strain. The learned potential PET-MAD chose each cell's endings and arrangement. Our DFT code then relaxed all but the semiconductor's middle in r²SCAN (PAW, 480 eV). A barrier joins r²SCAN's Fermi level to the bulk's HSE06 band edges through the electrostatic potential in that middle, with spin–orbit coupling in the valence edge. It is the named face's, and the interface energy is the mean of that face's and the opposite one's. The interface energy is against the bulk semiconductor and the strained contact, whose strain energy is the learned potential's, at the chemical potentials given, which are in the middle of any range that is left free, and against the pure element for any added atoms. That with no reservoir has each cell at the potentials that favour it least, of those that the two crystals allow. A relaxation has settled once its forces are under 0.12 eV/Å and the next step promises under 0.03 eV, or once they are under 0.35 eV/Å and two steps have gained under 0.03 eV.", "check_against_measurements": {"summary": "This method failed its comparison with measurements on such contacts. Against published electron barriers of 28 contacts on ZnO and β-Ga₂O₃, it was 0.57 eV off (root mean square), and 0.28 eV too low on average. The difference between two contacts was 0.75 eV off, which is worse than the 0.25 eV of predicting none, as it makes barriers vary with the metal far more than measured ones do. Compounds and interface energies are unchecked. That comparison came before the search was made to favour stoichiometric faces, and a rerun of most of its cases was still worse than predicting none. The calculated gaps of ZnO and β-Ga₂O₃ are only 2.50 and 4.19 eV, against a measured 3.35 (as quoted in Allen's thesis, University of Canterbury, 2008) and 4.88 (as quoted by Mock et al., Physical Review B 96, 245205, 2017), so hole barriers are probably too low. So these values are this method's, and aren't known to be a real contact's.", "properties": {}}, "known_limit": "Where our DFT code holds a lanthanide's 4f shell in the core, it uses pslibrary's PAW files with an added f projector. That projector was set by agreement with VASP, so a repeat in VASP isn't wholly independent.", "notes": ["on this polar face the barrier is rough, as the potential's slope in the semiconductor's middle is followed in a straight line to the face", "the 4f electrons of Gd are held in the core, as for a trivalent atom", "every interface is clean and at 0 K; the search lets the outer 3 to 4 Å of each crystal mix, which for a reactive metal can take up most or all of the contact, as that may be only 11 Å thick", "the search is short and can miss the lowest arrangement, and the barriers have no image lowering or band bending", "the k-mesh is shifted to leave out the zone's centre, so states at a band's very edge aren't sampled; a negative barrier means that the Fermi level lies in the band, and its size is rough", "VASP supplied the band edges' small steps from the k-mesh to the true extrema, and the spin–orbit shift", "the learned potential was given Y in place of Gd", "in choosing the cells, any more or less O than a stoichiometric face has was priced at whichever end of the semiconductor's range of chemical potentials favours it least", "the search could add or remove outer atoms, so the element that meets the contact needn't be the one that usually ends this face"], "caution": "Some of these results are doubtful; see the notes after them.", "electron_barrier_eV": -1.18, "hole_barrier_eV": 3.68, "hse06_band_gap_eV": 2.5, "interface_energy_J_per_m2": -2.59, "interface_energy_with_no_reservoir_J_per_m2": 1.19, "values_are": "means over the cells", "cells_without_a_result": 0, "barrier_standard_error_eV": 0.27, "barrier_standard_error_is": "from the 0.27 eV by which such a contact's cells usually scatter", "chemical_potentials_against_the_elements_eV": {"Zn": -1.64, "O": -1.64, "Gd": -1.75, "B": -0.29}, "cells": [{"contact_face": "(111)", "contact_strains_percent": [-3.1, -3.1], "area_angstrom2": 27.3, "formula": "B32Gd8O32Zn27", "electron_barrier_eV": -1.18, "hole_barrier_eV": 3.68, "interface_energy_J_per_m2": -2.59, "rough_electron_barrier_at_the_opposite_face_eV": -0.21, "depth_of_the_deepest_atom_whose_bonding_differs_from_the_bulks_angstrom": 5.5, "k_mesh": [6, 6, 1], "largest_force_eV_per_angstrom": 0.08, "relaxation_settled": true, "thickest_mixed_layer_angstrom": 2.7, "contact_atoms": 40, "contact_atoms_over_3.6_angstrom_from_the_semiconductors": 21, "structure_from_the_learned_potential": {"lattice_angstrom": [[0.0, 5.61, 0.0], [-4.858, -2.805, 0.0], [-0.203, 1.858, 41.352]], "species": ["B", "B", "B", "Gd", "B", "B", "B", "B", "B", "B", "Gd", "O", "Zn", "O", "O", "O", "Gd", "Zn", "Zn", "O", "O", "O", "Zn", "Zn", "Zn", "O", "O", "O", "Zn", "Zn", "Zn", "O", "O", "O", "Zn", "Zn", "Zn", "O", "O", "O", "Zn", "Zn", "Zn", "O", "O", "O", "Zn", "Zn", "Zn", "O", "O", "O", "Zn", "Zn", "Zn", "Zn", "Zn", "Zn", "O", "O", "O", "Zn", "Zn", "O", "O", "O", "Zn", "Gd", "O", "O", "O", "B", "B", "O", "B", "B", "Gd", "B", "B", "B", "B", "Gd", "B", "B", "B", "B", "B", "B", "Gd", "B", "B", "B", "B", "B", "B", "Gd", "B", "B", "B"], "cartesian_positions_angstrom": [[-1.703, -0.856, -16.306], [-1.841, 0.878, -16.185], [-0.275, 0.133, -16.181], [-4.51, 0.078, -15.958], [-2.297, 3.638, -15.301], [-2.483, 1.947, -15.106], [-3.885, 2.969, -15.111], [-3.149, -1.653, -13.864], [-1.744, 2.872, -13.819], [-3.387, 2.319, -13.557], [-1.212, 0.123, -13.308], [-3.354, -0.48, -13.155], [-0.247, 2.977, -12.475], [-4.099, 1.892, -12.409], [-1.286, 0.555, -11.153], [-0.963, 3.132, -10.618], [-2.851, 1.928, -10.486], [-2.034, -0.933, -10.084], [-4.485, -1.011, -10.024], [-3.217, 1.86, -8.31], [-1.617, -0.904, -8.135], [-0.024, 1.843, -8.08], [-4.833, 2.765, -7.51], [-1.618, 2.825, -7.505], [-3.249, 0.016, -7.484], [-3.241, 0.01, -5.537], [0.009, -0.01, -5.548], [-1.628, 2.806, -5.549], [-0.006, 1.863, -4.908], [-1.618, 4.676, -4.902], [-3.237, 1.873, -4.888], [0.0, 1.87, -2.929], [-1.619, 4.675, -2.929], [-3.239, 1.87, -2.929], [-3.239, 0.0, -2.296], [0.0, 0.0, -2.296], [-1.619, 2.805, -2.296], [-3.239, 0.0, -0.316], [0.0, 0.0, -0.316], [-1.619, 2.805, -0.316], [0.0, 1.87, 0.316], [-1.619, 4.675, 0.316], [-3.239, 1.87, 0.316], [0.0, 1.87, 2.296], [-1.619, 4.675, 2.296], [-3.239, 1.87, 2.296], [-3.239, 0.0, 2.929], [0.0, 0.0, 2.929], [-1.619, 2.805, 2.929], [-3.235, -0.016, 4.941], [-0.019, 0.003, 4.941], [-1.612, 2.818, 4.936], [-0.006, 1.87, 5.558], [-1.623, 4.674, 5.788], [-3.241, 1.87, 5.279], [-3.053, -0.151, 7.904], [-0.232, -0.095, 7.908], [-1.6, 3.066, 7.91], [-0.012, 1.873, 7.608], [-3.243, 1.865, 8.256], [-1.629, -0.905, 9.099], [-3.241, 1.828, 10.216], [-1.6, 4.68, 11.05], [-1.768, 2.704, 11.358], [-4.626, 2.689, 11.379], [-3.28, 0.137, 11.46], [-0.046, 1.808, 11.673], [-3.145, 1.846, 12.993], [-1.047, 1.202, 13.558], [-0.604, 4.637, 14.277], [-3.831, 0.183, 14.449], [-0.835, 0.389, 14.595], [-0.036, 3.606, 15.029], [-3.122, 2.756, 15.152], [-2.324, 2.235, 16.179], [-1.008, 1.081, 16.192], [-3.098, -0.916, 16.213], [-0.73, 2.904, 16.415], [-2.045, 1.135, 17.632], [-0.454, 1.821, 17.718], [-1.856, 2.852, 17.748], [-4.711, 1.924, 18.609], [-2.494, 3.906, 18.827], [-4.081, -0.955, 18.815], [-2.634, 0.052, 18.757], [-2.071, -0.772, 20.228], [-3.609, -0.0, 20.215], [-3.509, -1.728, 20.243], [-1.44, 1.981, 20.998], [-4.226, 1.077, 21.259], [-0.829, 4.826, 21.265], [-4.141, 2.811, 21.266], [-3.68, 1.927, 22.669], [-0.272, 0.063, 22.672], [-0.36, 3.941, 22.702], [-3.039, -0.813, 23.044], [-0.882, 1.152, 23.682], [-2.436, 1.927, 23.687], [-0.992, 2.866, 23.739]]}, "structure_relaxed_in_r2scan": {"lattice_angstrom": [[0.0, 5.61, 0.0], [-4.858, -2.805, 0.0], [-0.179, 1.902, 41.499]], "species": ["B", "B", "B", "Gd", "B", "B", "B", "B", "B", "B", "Gd", "O", "Zn", "O", "O", "O", "Gd", "Zn", "Zn", "O", "O", "O", "Zn", "Zn", "Zn", "O", "O", "O", "Zn", "Zn", "Zn", "O", "O", "O", "Zn", "Zn", "Zn", "O", "O", "O", "Zn", "Zn", "Zn", "O", "O", "O", "Zn", "Zn", "Zn", "O", "O", "O", "Zn", "Zn", "Zn", "Zn", "Zn", "Zn", "O", "O", "O", "Zn", "Zn", "O", "O", "O", "Zn", "Gd", "O", "O", "O", "B", "B", "O", "B", "B", "Gd", "B", "B", "B", "B", "Gd", "B", "B", "B", "B", "B", "B", "Gd", "B", "B", "B", "B", "B", "B", "Gd", "B", "B", "B"], "cartesian_positions_angstrom": [[-1.684, -0.859, -16.337], [-1.782, 0.886, -16.235], [-0.226, 0.09, -16.257], [-4.454, 0.053, -16.041], [-2.274, 3.64, -15.313], [-2.419, 1.944, -15.135], [-3.857, 2.93, -15.17], [-3.16, -1.686, -13.902], [-1.748, 2.873, -13.821], [-3.355, 2.269, -13.606], [-1.2, 0.095, -13.42], [-3.398, -0.523, -13.204], [-0.256, 2.946, -12.457], [-4.095, 1.859, -12.479], [-1.244, 0.567, -11.17], [-0.966, 3.168, -10.608], [-2.868, 1.934, -10.534], [-2.032, -0.897, -10.092], [-4.497, -0.99, -10.019], [-3.224, 1.865, -8.322], [-1.619, -0.899, -8.123], [-0.029, 1.846, -8.077], [-4.833, 2.771, -7.509], [-1.63, 2.83, -7.513], [-3.253, 0.019, -7.495], [-3.246, 0.013, -5.543], [0.007, -0.009, -5.546], [-1.633, 2.808, -5.553], [-0.009, 1.868, -4.908], [-1.623, 4.679, -4.902], [-3.239, 1.874, -4.884], [0.0, 1.87, -2.929], [-1.619, 4.675, -2.929], [-3.239, 1.87, -2.929], [-3.239, 0.0, -2.296], [0.0, 0.0, -2.296], [-1.619, 2.805, -2.296], [-3.239, 0.0, -0.316], [0.0, 0.0, -0.316], [-1.619, 2.805, -0.316], [0.0, 1.87, 0.316], [-1.619, 4.675, 0.316], [-3.239, 1.87, 0.316], [0.0, 1.87, 2.296], [-1.619, 4.675, 2.296], [-3.239, 1.87, 2.296], [-3.239, 0.0, 2.929], [0.0, 0.0, 2.929], [-1.619, 2.805, 2.929], [-3.241, -0.018, 4.931], [-0.028, 0.007, 4.931], [-1.617, 2.816, 4.932], [-0.01, 1.872, 5.582], [-1.626, 4.67, 5.776], [-3.251, 1.87, 5.307], [-3.065, -0.128, 7.921], [-0.211, -0.092, 7.941], [-1.611, 3.049, 7.96], [-0.02, 1.877, 7.646], [-3.243, 1.868, 8.334], [-1.636, -0.899, 9.091], [-3.259, 1.826, 10.272], [-1.625, 4.679, 11.065], [-1.782, 2.706, 11.375], [-4.662, 2.692, 11.407], [-3.301, 0.128, 11.493], [-0.069, 1.809, 11.729], [-3.185, 1.854, 13.057], [-1.053, 1.218, 13.625], [-0.69, 4.636, 14.328], [-3.894, 0.177, 14.463], [-0.832, 0.402, 14.666], [-0.094, 3.588, 15.062], [-3.167, 2.65, 15.266], [-2.307, 2.18, 16.24], [-0.955, 1.102, 16.242], [-3.018, -0.902, 16.258], [-0.742, 2.89, 16.449], [-1.985, 1.127, 17.709], [-0.405, 1.85, 17.762], [-1.851, 2.846, 17.804], [-4.654, 1.938, 18.618], [-2.476, 3.901, 18.877], [-4.044, -0.911, 18.86], [-2.56, 0.041, 18.821], [-2.027, -0.806, 20.281], [-3.551, 0.016, 20.27], [-3.501, -1.716, 20.283], [-1.393, 1.96, 20.706], [-4.159, 1.088, 21.325], [-0.792, 4.8, 21.328], [-4.121, 2.822, 21.328], [-3.633, 1.953, 22.741], [-0.261, 0.055, 22.739], [-0.302, 3.93, 22.756], [-3.025, -0.851, 23.314], [-0.862, 1.142, 23.776], [-2.4, 1.964, 23.793], [-0.924, 2.864, 23.819]]}}], "notes_on_the_results": {"notes": ["in cell 1 one or more of the contact's atoms have at least four O neighbours, as in their oxide, which the mixed layer's thickness can miss; the barrier is that of this reacted interface", "in cell 1 the two interfaces together hold much more O than the semiconductor's formula gives, as the search could add and remove atoms; a real contact with less O to draw on could have another barrier", "at electron barriers under 0.37 eV the Fermi level is inside r²SCAN's own conduction band, whose electrons may hold the barrier up", "in its cell the two crystals have mixed, so the interface isn't abrupt: the barrier there is that of the mixed layer found, and not of the contact's own crystal and face, and the interface energy includes the heat of that reaction, as far as this thin cell and short search let it go", "the search could add or remove atoms at the chemical potentials given, as if from a reservoir, and the interface energy includes what that gained; had the two crystals been their only source, with pure elements left over, the same cells would give 1.19 J/m², or less if those elements reacted in turn"]}, "run_times": ["structure search with the learned potential PET-MAD, 2 runs (99 to 166 atoms): 756 to 1,210 s each on 16 vCPUs (AMD EPYC).", "r²SCAN relaxation in our DFT code (99 atoms): 795 s on 16 vCPUs (Intel Xeon).", "r²SCAN single point in our DFT code (99 atoms): 606 s on 16 vCPUs (Intel Xeon)."]}